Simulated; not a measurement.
{"formula": "SrMg6In6", "space_group": "Immm", "property": "relaxed structure and formation energy", "method": {"name": "r²SCAN", "program": "dft", "known_error": "On alloys and other crystals with few anions or none in our tests, it missed measured formation enthalpies by 0.05 eV per atom and volumes by 1.5% on average. Its competing phases and elements may have used any of our builds. Put on one zero, their energies agreed within 0.13 meV per atom in nine of ten, but about one magnetic run in fifty ended in another state."}, "notes": ["A learned potential took the relaxation's first steps, and DFT finished it. No distortion of lower symmetry was looked for, except any that an order of spins or orbitals brings, so the crystal may be unstable against one.", "The hull is built from a list of measured and predicted phases of these elements, in the same method. Most of those were relaxed by a learned potential and then loosely by DFT, which in a few left the potential's cell as it was.", "The states at the Fermi level are averaged over about 0.1 eV.", "A label such as Mg1 counts that element's sites, in the structure's order.", "The formation energy is relative to fcc Sr (ferromagnetic in r²SCAN, unlike the real metal; the moments lower that metal by about 8 meV per Sr atom), hcp Mg and tetragonal In.", "Our list of phases has no other structure of this formula, so none was compared."], "values": {"formation_energy_eV_per_atom": -0.229, "energy_above_hull_meV_per_atom": 23, "cohesive_energy_eV_per_atom": 2.26, "band_gap_eV": 0.0, "states_at_fermi_level_per_eV_per_atom": 0.3, "unenhanced_sommerfeld_coefficient_mJ_per_K2_per_mol_of_atoms": 0.71, "density_g_per_cm3": 4.8, "volume_Å3_per_atom": 24.56, "magnetic_order": "none", "dimensions_of_bonding": 3, "is_polar": false, "nearest_neighbours_Å": {"In–In": 2.94, "Mg–In": 2.99, "Sr–In": 3.45}, "neighbours": {"Sr": "8 In (2 at 3.45, 2 at 3.63 and 4 at 3.64 Å) and 12 Mg (4 at 3.89 and 8 at 3.91 Å)", "Mg1": "6 In (4 at 3.03 and 2 at 3.28 Å), 4 Mg at 3.04 Å and 2 Sr at 3.89 Å [distorted icosahedron]", "Mg2": "6 In (2 at 2.99, 2 at 3.08 and 2 at 3.20 Å), 4 Mg (2 at 3.04 and 2 at 3.09 Å) and 2 Sr at 3.91 Å [icosahedron]", "In1": "3 In (1 at 2.94 and 2 at 3.63 Å), 6 Mg (4 at 3.20 and 2 at 3.28 Å) and 1 Sr at 3.45 Å", "In2": "6 Mg (2 at 3.03 and 4 at 3.08 Å), 3 In (1 at 3.22 and 2 at 3.54 Å) and 1 Sr at 3.63 Å", "In3": "6 Mg (4 at 2.99 and 2 at 3.03 Å), 4 In (2 at 3.54 and 2 at 3.63 Å) and 2 Sr at 3.64 Å"}, "lowest_mixture_of_other_formulas": [{"formula": "Mg2In", "space_group": "P-62m", "share_of_atoms": 0.462, "formation_energy_eV_per_atom": -0.13, "structure_is_from": "the Materials Project"}, {"formula": "SrMgIn3", "space_group": "I-4m2", "share_of_atoms": 0.385, "formation_energy_eV_per_atom": -0.444, "structure_is_from": "the Materials Project"}, {"formula": "MgIn", "space_group": "P4/mmm", "share_of_atoms": 0.154, "formation_energy_eV_per_atom": -0.136, "structure_is_from": "the Materials Project"}], "energy_above_that_mixture_meV_per_atom": 23}, "structure": {"cell": {"a": 6.189, "b": 9.846, "c": 10.478}, "sites": [["Sr", "2a", 0, 0, 0], ["Mg", "4h", 0, 0.2609, 0.5], ["Mg", "8k", 0.25, 0.25, 0.25], ["In", "4g", 0, 0.3508, 0], ["In", "4i", 0, 0, 0.3462], ["In", "4j", 0.5, 0, 0.1827]], "relaxed_in": "r²SCAN", "before_relaxation": {"source": "a calculated one from the Alexandria database", "space_group": "Immm", "cell": {"a": 6.146, "b": 9.999, "c": 10.591}, "sites": [["Sr", "2a", 0, 0, 0], ["Mg", "4h", 0, 0.2631, 0.5], ["Mg", "8k", 0.25, 0.25, 0.25], ["In", "4g", 0, 0.3485, 0], ["In", "4i", 0, 0, 0.3462], ["In", "4j", 0.5, 0, 0.1821]]}}, "notes_on_the_results": {"notes": ["The relaxed crystal is itself among the listed phases, one from Alexandria.", "No moments survive from a start with parallel spins."]}, "run_times": {"relaxation_and_ground_state": ["The learned potential PET-MAD, first guess at the structure, which DFT may not use (13 atoms): 18 s on 4 vCPUs (AMD EPYC).", "r²SCAN single point, 3 runs (13 atoms): from 12 s (96 k-points, light settings) to 24 s (32 k-points, spin-polarised) on 4 vCPUs (AMD EPYC), summing to 54 s.", "r²SCAN single point (13 atoms, 288 k-points): 9 s on 16 vCPUs (AMD EPYC).", "r²SCAN relaxation (13 atoms, 144 k-points, 5 steps): 11 s on 16 vCPUs (AMD EPYC).", "r²SCAN single point with band energies (13 atoms, 160 k-points, bands at 139 k-points): 17 s on 16 vCPUs (AMD EPYC).", "Together these used 15 vCPU-minutes."]}}